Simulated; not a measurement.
{"series": "On HfF₄(100) with one added HfF₄ unit, a reagent hands one CH₃ to one Hf atom, and leaves with one of the surface's halogen atoms", "what_changes": "the reagent", "about": "These values are gathered from the members' own records, and the series may have further members that aren't given here. A pair of members is compared in the methods that have both. The methods disagree on it if two put it in opposite orders, each by more than any stated margin, and it's otherwise too close to tell if one is within that margin. Signs are counted likewise. A percentage is null where the mean size is within the margin. Agreement between methods doesn't show that they're right.", "quantities": [{"quantity": "the largest rise on the whole way from the reactants to the products, any desorption included, in eV", "methods_and_checks": ["A model of a step in thermal atomic layer etching. Materials and reagents are varied systematically, so this pair needn't be a known or workable etch. A star marks what is bound to the surface. Each gas is the one written molecule, though some would condense or form dimers, as those of Al and Ga do strongly. Plane-wave PAW DFT on slabs in the DFT code, with no zero-point terms. A learned potential proposed the structures, r²SCAN+rVV10 converged them, and any other method is a single point on those. This sort missed our check against the temperatures at which chlorosilanes begin to exchange Cl for F on fluoride powders, which tests only an order. Over 14 cases, the path's highest point over the free reagent in r²SCAN+rVV10 put 16 of 22 like pairs (73%) in the measured order, where the mark was 75% and chance gives 50%. No other reagent or sort of surface was tested. Si(CH₃)₄, which doesn't react, lay above SiCl₄ on 5 of the 5 fluorides that have both values, where the mark was 5 of 6. No single step's measured barrier was found. RPBE has no dispersion term, so can put a state that dispersion binds, as it does a large adsorbed molecule, far too high. The methods' agreement is therefore also counted without it. A search with twice the effort and another seed led DFT to a highest saddle or a product over 0.1 eV lower in 8 of 28 repeated cases (by up to 1.19 eV), and to another sort of outcome in 3. On bare oxides alone, it found a lower one in 4 of 7. "], "members": [{"member": "Al(CH₃)₃", "note": "F* + Al(CH₃)₃ → CH₃* + AlF(CH₃)₂. Al goes to a terminal F of the same Hf atom. The Al–F bond is already made at the path's start, and its forming may have a barrier. In r²SCAN+rVV10 this path's own products lie 1.4 eV above the saddle. Its starting surface lies 0.1 eV above its lowest form. In r²SCAN+rVV10 it is the leaving molecule's desorption (with any later settling of the surface), after the exchange, from the most strongly bound state that was found, into which no path was calculated. Along the path alone it's 2.17 eV. ", "r²SCAN+rVV10": 2.6, "HSE06-D3(BJ)": 2.46, "rev-vdW-DF2": 2.12, "RPBE": 1.09, "ωB97M-V": 2.56}, {"member": "AlCl(CH₃)₂", "note": "F* + AlCl(CH₃)₂ → CH₃* + AlFCl(CH₃). Al goes to a bridging F of the same Hf atom. In r²SCAN+rVV10 this path's own products lie 1.3 eV above the saddle. No path was converged up to one of its minima, so a higher saddle may lie there. Its starting surface lies 0.1 eV above its lowest form. In r²SCAN+rVV10 it is the leaving molecule's desorption (with any later settling of the surface), after the exchange, from the most strongly bound state that was found, into which no path was calculated. Along the path alone it's 2.31 eV. Its own record lists a doubt. ", "r²SCAN+rVV10": 2.78, "HSE06-D3(BJ)": 2.55, "rev-vdW-DF2": 2.19, "RPBE": 0.73, "ωB97M-V": 2.76}, {"member": "Si(CH₃)₄", "note": "No reliable value was found."}], "agreement": {"margin": 0.03, "all methods but RPBE": {"on_each_member's_sign": {"agree": 2, "disagree": 0}, "on_each_pair's_order": {"agree": 1, "disagree": 0}}, "all methods": {"on_each_member's_sign": {"agree": 2, "disagree": 0}, "on_each_pair's_order": {"agree": 0, "disagree": 1}}, "HSE06-D3(BJ) against r²SCAN+rVV10": {"on_each_member's_sign": {"agree": 2, "disagree": 0}, "on_each_pair's_order": {"agree": 1, "disagree": 0}, "mean_difference": -0.185, "mean_absolute_difference_as_percent_of_the_mean_size": 6.9, "mean_absolute_difference_in_changes_between_members_as_percent_of_their_mean_size": 50.0}, "rev-vdW-DF2 against r²SCAN+rVV10": {"on_each_member's_sign": {"agree": 2, "disagree": 0}, "on_each_pair's_order": {"agree": 1, "disagree": 0}, "mean_difference": -0.535, "mean_absolute_difference_as_percent_of_the_mean_size": 19.9, "mean_absolute_difference_in_changes_between_members_as_percent_of_their_mean_size": 61.1}, "ωB97M-V against r²SCAN+rVV10": {"on_each_member's_sign": {"agree": 2, "disagree": 0}, "on_each_pair's_order": {"agree": 1, "disagree": 0}, "mean_difference": -0.03, "mean_absolute_difference_as_percent_of_the_mean_size": 1.1, "mean_absolute_difference_in_changes_between_members_as_percent_of_their_mean_size": 11.1}, "RPBE against r²SCAN+rVV10": {"on_each_member's_sign": {"agree": 2, "disagree": 0}, "on_each_pair's_order": {"agree": 0, "disagree": 1}, "mean_difference": -1.78, "mean_absolute_difference_as_percent_of_the_mean_size": 66.2, "mean_absolute_difference_in_changes_between_members_as_percent_of_their_mean_size": 300.0}}}, {"quantity": "the saddle's energy from the gas, in eV", "methods_and_checks": ["A model of a step in thermal atomic layer etching. Materials and reagents are varied systematically, so this pair needn't be a known or workable etch. A star marks what is bound to the surface. Each gas is the one written molecule, though some would condense or form dimers, as those of Al and Ga do strongly. Plane-wave PAW DFT on slabs in the DFT code, with no zero-point terms. A learned potential proposed the structures, r²SCAN+rVV10 converged them, and any other method is a single point on those. This sort missed our check against the temperatures at which chlorosilanes begin to exchange Cl for F on fluoride powders, which tests only an order. Over 14 cases, the path's highest point over the free reagent in r²SCAN+rVV10 put 16 of 22 like pairs (73%) in the measured order, where the mark was 75% and chance gives 50%. No other reagent or sort of surface was tested. Si(CH₃)₄, which doesn't react, lay above SiCl₄ on 5 of the 5 fluorides that have both values, where the mark was 5 of 6. No single step's measured barrier was found. RPBE has no dispersion term, so can put a state that dispersion binds, as it does a large adsorbed molecule, far too high. The methods' agreement is therefore also counted without it. A search with twice the effort and another seed led DFT to a highest saddle or a product over 0.1 eV lower in 8 of 28 repeated cases (by up to 1.19 eV), and to another sort of outcome in 3. On bare oxides alone, it found a lower one in 4 of 7. "], "members": [{"member": "Al(CH₃)₃", "note": "F* + Al(CH₃)₃ → CH₃* + AlF(CH₃)₂. Al goes to a terminal F of the same Hf atom. The Al–F bond is already made at the path's start, and its forming may have a barrier. In r²SCAN+rVV10 this path's own products lie 1.4 eV above the saddle. Its starting surface lies 0.1 eV above its lowest form.", "r²SCAN+rVV10": -1.17, "HSE06-D3(BJ)": -1.14, "rev-vdW-DF2": -0.93, "RPBE": -0.18, "ωB97M-V": -1.18}, {"member": "AlCl(CH₃)₂", "note": "F* + AlCl(CH₃)₂ → CH₃* + AlFCl(CH₃). Al goes to a bridging F of the same Hf atom. In r²SCAN+rVV10 this path's own products lie 1.3 eV above the saddle. No path was converged up to one of its minima, so a higher saddle may lie there. Its starting surface lies 0.1 eV above its lowest form. Its own record lists a doubt.", "r²SCAN+rVV10": -0.92, "HSE06-D3(BJ)": -0.76, "rev-vdW-DF2": -0.54, "RPBE": 0.6, "ωB97M-V": -0.83}, {"member": "Si(CH₃)₄", "note": "F* + Si(CH₃)₄ → CH₃* + SiF(CH₃)₃. Si goes to a terminal F of the same Hf atom. Its starting surface lies 0.1 eV above its lowest form. Its own record lists a doubt.", "r²SCAN+rVV10": 1.01, "HSE06-D3(BJ)": 1.09, "rev-vdW-DF2": 1.15, "RPBE": 1.94, "ωB97M-V": 1.0}], "agreement": {"margin": 0.03, "all methods but RPBE": {"on_each_member's_sign": {"agree": 3, "disagree": 0}, "on_each_pair's_order": {"agree": 3, "disagree": 0}}, "all methods": {"on_each_member's_sign": {"agree": 2, "disagree": 1}, "on_each_pair's_order": {"agree": 3, "disagree": 0}}, "HSE06-D3(BJ) against r²SCAN+rVV10": {"on_each_member's_sign": {"agree": 3, "disagree": 0}, "on_each_pair's_order": {"agree": 3, "disagree": 0}, "mean_difference": 0.09, "mean_absolute_difference_as_percent_of_the_mean_size": 8.7, "mean_absolute_difference_in_changes_between_members_as_percent_of_their_mean_size": 6.0}, "rev-vdW-DF2 against r²SCAN+rVV10": {"on_each_member's_sign": {"agree": 3, "disagree": 0}, "on_each_pair's_order": {"agree": 3, "disagree": 0}, "mean_difference": 0.253, "mean_absolute_difference_as_percent_of_the_mean_size": 24.5, "mean_absolute_difference_in_changes_between_members_as_percent_of_their_mean_size": 11.0}, "ωB97M-V against r²SCAN+rVV10": {"on_each_member's_sign": {"agree": 3, "disagree": 0}, "on_each_pair's_order": {"agree": 3, "disagree": 0}, "mean_difference": 0.0233, "mean_absolute_difference_as_percent_of_the_mean_size": 3.5, "mean_absolute_difference_in_changes_between_members_as_percent_of_their_mean_size": 4.6}, "RPBE against r²SCAN+rVV10": {"on_each_member's_sign": {"agree": 2, "disagree": 1}, "on_each_pair's_order": {"agree": 3, "disagree": 0}, "mean_difference": 1.15, "mean_absolute_difference_as_percent_of_the_mean_size": 111.0, "mean_absolute_difference_in_changes_between_members_as_percent_of_their_mean_size": 27.1}}}, {"quantity": "the adsorption energy, in eV", "methods_and_checks": ["A model of a step in thermal atomic layer etching. Materials and reagents are varied systematically, so this pair needn't be a known or workable etch. A star marks what is bound to the surface. Each gas is the one written molecule, though some would condense or form dimers, as those of Al and Ga do strongly. Plane-wave PAW DFT on slabs in the DFT code, with no zero-point terms. A learned potential proposed the structures, r²SCAN+rVV10 converged them, and any other method is a single point on those. This sort missed our check against the temperatures at which chlorosilanes begin to exchange Cl for F on fluoride powders, which tests only an order. Over 14 cases, the path's highest point over the free reagent in r²SCAN+rVV10 put 16 of 22 like pairs (73%) in the measured order, where the mark was 75% and chance gives 50%. No other reagent or sort of surface was tested. Si(CH₃)₄, which doesn't react, lay above SiCl₄ on 5 of the 5 fluorides that have both values, where the mark was 5 of 6. No single step's measured barrier was found. RPBE has no dispersion term, so can put a state that dispersion binds, as it does a large adsorbed molecule, far too high. The methods' agreement is therefore also counted without it. A search with twice the effort and another seed led DFT to a highest saddle or a product over 0.1 eV lower in 8 of 28 repeated cases (by up to 1.19 eV), and to another sort of outcome in 3. On bare oxides alone, it found a lower one in 4 of 7. "], "members": [{"member": "Al(CH₃)₃", "note": "F* + Al(CH₃)₃ → CH₃* + AlF(CH₃)₂. The gas is bound as an adduct, by its Al to the surface's F. Its starting surface lies 0.1 eV above its lowest form. ", "r²SCAN+rVV10": -1.46, "HSE06-D3(BJ)": -1.39, "rev-vdW-DF2": -1.15, "RPBE": -0.4, "ωB97M-V": -1.39}, {"member": "AlCl(CH₃)₂", "note": "F* + AlCl(CH₃)₂ → CH₃* + AlFCl(CH₃). The gas is bound as an adduct, by its Al to the surface's F. Its starting surface lies 0.1 eV above its lowest form. Its own record lists a doubt.", "r²SCAN+rVV10": -1.94, "HSE06-D3(BJ)": -1.8, "rev-vdW-DF2": -1.5, "RPBE": -0.13, "ωB97M-V": -1.99}, {"member": "Si(CH₃)₄", "note": "F* + Si(CH₃)₄ → CH₃* + SiF(CH₃)₃. Its starting surface lies 0.1 eV above its lowest form. Its own record lists a doubt.", "r²SCAN+rVV10": -0.62, "HSE06-D3(BJ)": -0.59, "rev-vdW-DF2": -0.38, "RPBE": 0.56, "ωB97M-V": -0.6}], "agreement": {"margin": 0.03, "all methods but RPBE": {"on_each_member's_sign": {"agree": 3, "disagree": 0}, "on_each_pair's_order": {"agree": 3, "disagree": 0}}, "all methods": {"on_each_member's_sign": {"agree": 2, "disagree": 1}, "on_each_pair's_order": {"agree": 2, "disagree": 1}}, "HSE06-D3(BJ) against r²SCAN+rVV10": {"on_each_member's_sign": {"agree": 3, "disagree": 0}, "on_each_pair's_order": {"agree": 3, "disagree": 0}, "mean_difference": 0.08, "mean_absolute_difference_as_percent_of_the_mean_size": 6.0, "mean_absolute_difference_in_changes_between_members_as_percent_of_their_mean_size": 8.3}, "rev-vdW-DF2 against r²SCAN+rVV10": {"on_each_member's_sign": {"agree": 3, "disagree": 0}, "on_each_pair's_order": {"agree": 3, "disagree": 0}, "mean_difference": 0.33, "mean_absolute_difference_as_percent_of_the_mean_size": 24.6, "mean_absolute_difference_in_changes_between_members_as_percent_of_their_mean_size": 15.2}, "ωB97M-V against r²SCAN+rVV10": {"on_each_member's_sign": {"agree": 3, "disagree": 0}, "on_each_pair's_order": {"agree": 3, "disagree": 0}, "mean_difference": 0.0133, "mean_absolute_difference_as_percent_of_the_mean_size": 3.5, "mean_absolute_difference_in_changes_between_members_as_percent_of_their_mean_size": 9.1}, "RPBE against r²SCAN+rVV10": {"on_each_member's_sign": {"agree": 2, "disagree": 1}, "on_each_pair's_order": {"agree": 2, "disagree": 1}, "mean_difference": 1.35, "mean_absolute_difference_as_percent_of_the_mean_size": 100.7, "mean_absolute_difference_in_changes_between_members_as_percent_of_their_mean_size": 56.8}}}, {"quantity": "the reaction energy, in eV", "methods_and_checks": ["A model of a step in thermal atomic layer etching. Materials and reagents are varied systematically, so this pair needn't be a known or workable etch. A star marks what is bound to the surface. Each gas is the one written molecule, though some would condense or form dimers, as those of Al and Ga do strongly. Plane-wave PAW DFT on slabs in the DFT code, with no zero-point terms. A learned potential proposed the structures, r²SCAN+rVV10 converged them, and any other method is a single point on those. This sort missed our check against the temperatures at which chlorosilanes begin to exchange Cl for F on fluoride powders, which tests only an order. Over 14 cases, the path's highest point over the free reagent in r²SCAN+rVV10 put 16 of 22 like pairs (73%) in the measured order, where the mark was 75% and chance gives 50%. No other reagent or sort of surface was tested. Si(CH₃)₄, which doesn't react, lay above SiCl₄ on 5 of the 5 fluorides that have both values, where the mark was 5 of 6. No single step's measured barrier was found. RPBE has no dispersion term, so can put a state that dispersion binds, as it does a large adsorbed molecule, far too high. The methods' agreement is therefore also counted without it. A search with twice the effort and another seed led DFT to a highest saddle or a product over 0.1 eV lower in 8 of 28 repeated cases (by up to 1.19 eV), and to another sort of outcome in 3. On bare oxides alone, it found a lower one in 4 of 7. "], "members": [{"member": "Al(CH₃)₃", "note": "F* + Al(CH₃)₃ → CH₃* + AlF(CH₃)₂. The surfaces before and after are each in the lowest form that was found with the ligand on that atom, and not the path's own. Any moves count from a rebuilt surface, 0.09 eV below the prepared one in r²SCAN+rVV10, in which the Hf atom has 6 F as neighbours. r²SCAN+rVV10 chose those forms, and in rev-vdW-DF2, RPBE and HSE06-D3(BJ) the path's own starting surface is lower.", "r²SCAN+rVV10": 0.3, "rev-vdW-DF2": 0.1, "RPBE": -0.37, "HSE06-D3(BJ)": 0.09, "ωB97M-V": 0.29}, {"member": "AlCl(CH₃)₂", "note": "F* + AlCl(CH₃)₂ → CH₃* + AlFCl(CH₃). The surfaces before and after are each in the lowest form that was found with the ligand on that atom, and not the path's own. Any moves count from a rebuilt surface, 0.09 eV below the prepared one in r²SCAN+rVV10, in which the Hf atom has 6 F as neighbours. r²SCAN+rVV10 chose those forms, and in rev-vdW-DF2, RPBE and HSE06-D3(BJ) the path's own starting surface is lower. Its own record lists a doubt.", "r²SCAN+rVV10": 0.46, "rev-vdW-DF2": 0.26, "RPBE": -0.2, "HSE06-D3(BJ)": 0.25, "ωB97M-V": 0.45}, {"member": "Si(CH₃)₄", "note": "F* + Si(CH₃)₄ → CH₃* + SiF(CH₃)₃. The surfaces before and after are each in the lowest form that was found with the ligand on that atom, and not the path's own. Any moves count from a rebuilt surface, 0.09 eV below the prepared one in r²SCAN+rVV10, in which the Hf atom has 6 F as neighbours. r²SCAN+rVV10 chose those forms, and in rev-vdW-DF2, RPBE and HSE06-D3(BJ) the path's own starting surface is lower. Its own record lists a doubt.", "r²SCAN+rVV10": 0.77, "rev-vdW-DF2": 0.61, "RPBE": 0.12, "HSE06-D3(BJ)": 0.58, "ωB97M-V": 0.76}], "agreement": {"margin": 0.03, "all methods but RPBE": {"on_each_member's_sign": {"agree": 3, "disagree": 0}, "on_each_pair's_order": {"agree": 3, "disagree": 0}}, "all methods": {"on_each_member's_sign": {"agree": 1, "disagree": 2}, "on_each_pair's_order": {"agree": 3, "disagree": 0}}, "rev-vdW-DF2 against r²SCAN+rVV10": {"on_each_member's_sign": {"agree": 3, "disagree": 0}, "on_each_pair's_order": {"agree": 3, "disagree": 0}, "mean_difference": -0.187, "mean_absolute_difference_as_percent_of_the_mean_size": 36.6, "mean_absolute_difference_in_changes_between_members_as_percent_of_their_mean_size": 8.5}, "HSE06-D3(BJ) against r²SCAN+rVV10": {"on_each_member's_sign": {"agree": 3, "disagree": 0}, "on_each_pair's_order": {"agree": 3, "disagree": 0}, "mean_difference": -0.203, "mean_absolute_difference_as_percent_of_the_mean_size": 39.9, "mean_absolute_difference_in_changes_between_members_as_percent_of_their_mean_size": 4.3}, "ωB97M-V against r²SCAN+rVV10": {"on_each_member's_sign": {"agree": 3, "disagree": 0}, "on_each_pair's_order": {"agree": 3, "disagree": 0}, "mean_difference": -0.01, "mean_absolute_difference_as_percent_of_the_mean_size": 2.0, "mean_absolute_difference_in_changes_between_members_as_percent_of_their_mean_size": 0.0}, "RPBE against r²SCAN+rVV10": {"on_each_member's_sign": {"agree": 1, "disagree": 2}, "on_each_pair's_order": {"agree": 3, "disagree": 0}, "mean_difference": -0.66, "mean_absolute_difference_as_percent_of_the_mean_size": 129.4, "mean_absolute_difference_in_changes_between_members_as_percent_of_their_mean_size": 4.3}}}]}